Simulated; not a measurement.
{"series": "Exchange of hydroxide, oxide or water for C₅H₈O₂, to give Ti(IV) with n × acetylacetonate, at a net charge of 0", "what_changes": "the number of ligands, n", "about": "These values are gathered from the members' own records, and the series may have further members that aren't given here. A pair of members is compared in the methods that have both. The methods disagree on it if two put it in opposite orders, each by more than any stated margin, and it's otherwise too close to tell if one is within that margin. Signs are counted likewise. A percentage is null where the mean size is within the margin. Agreement between methods doesn't show that they're right.", "quantities": [{"quantity": "log₁₀ K of exchange, with 12 outer waters", "methods_and_checks": ["Single points in def2-TZVPD and SMD water, with any CCSD(T) in a local approximation (DLPNO) and near its basis limit, on B3LYP-D4's structures and vibrations of the lowest forms that a learned potential proposed, at 25 °C. Any CCSD(T) has ωB97M-V's outer waters. All methods share their arrangements, which scatter by about 6 kJ/mol a solute, so small differences between members may be chance. We found too few measured constants of this sort to check it. As a rough guide, this is the check of our binding constants. Against 553 binding constants that were measured, or follow from measured constants, ωB97M-V's values with 12 outer waters were 2.5 powers of ten off on average (50% of their mean size), with a mean error of +1.8.", {"for": ["n = 1"], "about": "The local approximation can err more for a metal's oxo ions than for other species. On seven such reactions it was within 0.04 eV of canonical CCSD(T) for four, and off by 1.0, 2.2 and 2.3 powers of ten for the rest, the last being for HMnO₄'s pKa with no outer waters, which it puts at −2.0 against the canonical −4.3 (about 50% off)."}], "members": [{"member": "n = 1", "note": "[Ti(OH)₄(H₂O)₂] + C₅H₈O₂ ⇌ [Ti(C₅H₇O₂)(OH)₃(H₂O)] + 2 H₂O.", "ωB97M-V": 7.8, "PBE0-D3(BJ)": 10.2, "r²SCAN-D4": 10.4, "CCSD(T)": 7.6}, {"member": "n = 2", "note": "[Ti(C₅H₇O₂)(OH)₃(H₂O)] + C₅H₈O₂ ⇌ [TiO(C₅H₇O₂)₂(H₂O)] + 2 H₂O.", "ωB97M-V": 4.0, "PBE0-D3(BJ)": 5.7, "r²SCAN-D4": 5.0}], "agreement": {"margin": 0.5, "all methods": {"on_each_member's_sign": {"agree": 2, "disagree": 0}, "on_each_pair's_order": {"agree": 1, "disagree": 0}}, "PBE0-D3(BJ) against ωB97M-V": {"on_each_member's_sign": {"agree": 2, "disagree": 0}, "on_each_pair's_order": {"agree": 1, "disagree": 0}, "mean_difference": 2.05, "mean_absolute_difference_as_percent_of_the_mean_size": 34.7, "mean_absolute_difference_in_changes_between_members_as_percent_of_their_mean_size": 18.4}, "r²SCAN-D4 against ωB97M-V": {"on_each_member's_sign": {"agree": 2, "disagree": 0}, "on_each_pair's_order": {"agree": 1, "disagree": 0}, "mean_difference": 1.8, "mean_absolute_difference_as_percent_of_the_mean_size": 30.5, "mean_absolute_difference_in_changes_between_members_as_percent_of_their_mean_size": 42.1}}}, {"quantity": "log₁₀ K of exchange, with no outer waters", "methods_and_checks": ["Single points in def2-TZVPD and SMD water, with any CCSD(T) in a local approximation (DLPNO) and near its basis limit, on B3LYP-D4's structures and vibrations of the lowest forms that a learned potential proposed, at 25 °C. Each species' form was chosen by ωB97M-V, allowing for outer waters, and so needn't be its lowest without them, or in another method. We found too few measured constants of this sort to check it. As a rough guide, this is the check of our binding constants. Against 553 binding constants that were measured, or follow from measured constants, ωB97M-V's values with no outer waters were 9.3 powers of ten off on average (185% of their mean size), with a mean error of +9.3.", {"for": ["n = 1"], "about": "The local approximation can err more for a metal's oxo ions than for other species. On seven such reactions it was within 0.04 eV of canonical CCSD(T) for four, and off by 1.0, 2.2 and 2.3 powers of ten for the rest, the last being for HMnO₄'s pKa with no outer waters, which it puts at −2.0 against the canonical −4.3 (about 50% off)."}], "members": [{"member": "n = 1", "note": "[Ti(OH)₄(H₂O)₂] + C₅H₈O₂ ⇌ [Ti(C₅H₇O₂)(OH)₃(H₂O)] + 2 H₂O.", "ωB97M-V": 8.3, "PBE0-D3(BJ)": 10.5, "r²SCAN-D4": 10.9, "LC-ωPBE-D3(BJ)": 7.8, "CCSD(T)": 8.1}, {"member": "n = 2", "note": "[Ti(C₅H₇O₂)(OH)₃(H₂O)] + C₅H₈O₂ ⇌ [TiO(C₅H₇O₂)₂(H₂O)] + 2 H₂O.", "ωB97M-V": 3.0, "PBE0-D3(BJ)": 4.7, "r²SCAN-D4": 4.5, "LC-ωPBE-D3(BJ)": 3.2}], "agreement": {"margin": 0.5, "all methods": {"on_each_member's_sign": {"agree": 2, "disagree": 0}, "on_each_pair's_order": {"agree": 1, "disagree": 0}}, "PBE0-D3(BJ) against ωB97M-V": {"on_each_member's_sign": {"agree": 2, "disagree": 0}, "on_each_pair's_order": {"agree": 1, "disagree": 0}, "mean_difference": 1.95, "mean_absolute_difference_as_percent_of_the_mean_size": 34.5, "mean_absolute_difference_in_changes_between_members_as_percent_of_their_mean_size": 9.4}, "r²SCAN-D4 against ωB97M-V": {"on_each_member's_sign": {"agree": 2, "disagree": 0}, "on_each_pair's_order": {"agree": 1, "disagree": 0}, "mean_difference": 2.05, "mean_absolute_difference_as_percent_of_the_mean_size": 36.3, "mean_absolute_difference_in_changes_between_members_as_percent_of_their_mean_size": 20.8}, "LC-ωPBE-D3(BJ) against ωB97M-V": {"on_each_member's_sign": {"agree": 2, "disagree": 0}, "on_each_pair's_order": {"agree": 1, "disagree": 0}, "mean_difference": -0.15, "mean_absolute_difference_as_percent_of_the_mean_size": 6.2, "mean_absolute_difference_in_changes_between_members_as_percent_of_their_mean_size": 13.2}}}, {"quantity": "the product's shortest bond from the centre to that ligand, in Å", "methods_and_checks": ["B3LYP-D4 in C-PCM water, with no outer waters. Each species' form was chosen by ωB97M-V, allowing for outer waters, and so needn't be its lowest without them, or in another method."], "members": [{"member": "n = 1", "note": "In [Ti(C₅H₇O₂)(OH)₃(H₂O)].", "B3LYP-D4": 2.041}, {"member": "n = 2", "note": "In [TiO(C₅H₇O₂)₂(H₂O)].", "B3LYP-D4": 2.005}]}]}